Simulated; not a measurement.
{"material": "amorphous SiO₂/largely crystalline HfO₂ with an oxide layer of 50% Gd and 50% Tm", "family": "dipole layers between amorphous silica and largely crystalline hafnia", "design": {"dopant": "Tm", "codopant": "Gd", "share": 50}, "added_cations_1e14_per_cm2": {"Gd": 3.63, "Tm": 3.63}, "method": "Learned potentials made this structure. NEP89 quenched the two films, and PET-MAD relaxed them, and then, with every mass set to 25 u, melted the middle of the stack at 5000 K, held it at 3200 K for 4.5 ps, cooled it to 1400 K in 9 ps and then to 100 K, and relaxed it. r²SCAN in VASP at 420 eV (PAW, Γ point, dipole correction) then relaxed it for up to 12 steps, towards 0.12 eV/Å. Atoms tagged 0 stayed where the potentials put them, and those tagged 2 moved as one body. A threshold shift is the vacuum step of a blank, which is the same stack with a layer of HfO₂, less this stack's. The learned potential is poor for open 4f shells, so it melted Y in place of Gd, and only the DFT relaxation tells the two apart. There Gd is trivalent, with its 4f electrons held in the core, so their levels are left out of the gap. The learned potential is poor for open 4f shells, so it melted Lu in place of Tm, and only the DFT relaxation tells the two apart. There Tm is trivalent, with its 4f electrons held in the core, so their levels are left out of the gap. Our DFT code has no PAW file of Eu, Gd or Yb with 4f in the core, so VASP calculated these cells. The undoped ones are our DFT code's.", "check_against_measurements": "This method missed its check: for six elements, differences between mean shifts were 0.32 V off, where 0.25 was allowed and predicting no change gives 0.44. That supports a large change's direction, and not its size. The other quantities are unchecked. Measured with Gd alone, in other stacks: about −0.35 V from a cap of unknown dose, though +0.11 V without the gate's silicon overlayer (Caraveo-Frescas et al., Applied Physics Letters, 2012). No measured shift was compared for Tm.", "limits": "There is no silicon channel, gate metal or fixed charge, and the layer was put at the interface by hand. The potentials have no explicit long-range electrostatics. PET-MAD's energies favour large dipoles more than r²SCAN's do, so it probably exaggerates differences between layers. The slab's free faces can set its gap. The melt's height is fixed by an assumed volume for each oxide, which the added thickness mostly repeats.", "note": "This is one small glass. Its step scatters from glass to glass by 0.6 to 1.2 V, depending on the layer, so only the mean of many is a prediction. A state's shares are of its weight inside VASP's PAW spheres, and another division would give other shares.", "caution": "Some of these results are doubtful; see the notes after them.", "zero_of_the_shifts": "The blank only adds HfO₂ to HfO₂, which should shift nothing, yet its vacuum step lies 0.26 ± 0.05 V from that of the stack with no layer, for an unknown cause. So the zero of these shifts is unsure by about that much, and those from the blank were mostly more negative than the measured ones.", "threshold_shift_of_all_cells_V": {"mean": -0.281, "standard_error": 0.082, "cells": 128, "mean_from_the_stack_with_no_layer": -0.016}, "r2SCAN": {"vacuum_step_hafnia_less_silica_eV": -1.613, "slab_gap_eV": 3.732, "highest_filled_state_shares": {"O": 0.91, "Si": 0.0, "Hf": 0.06, "Gd": 0.01, "Tm": 0.02}, "lowest_empty_state_shares": {"O": 0.14, "Si": 0.0, "Hf": 0.85, "Gd": 0.0, "Tm": 0.0}, "threshold_shift_V": 0.522, "largest_force_left_eV_per_angstrom": 0.207, "dopants": {"Gd": {"effective_coordination_number": 4.56, "oxygen_bond_angstrom": 2.252, "share_of_its_oxygens_on_Si": 0.28, "share_of_its_oxygens_on_Hf": 0.61}, "Tm": {"effective_coordination_number": 4.9, "oxygen_bond_angstrom": 2.193, "share_of_its_oxygens_on_Si": 0.53, "share_of_its_oxygens_on_Hf": 0.47}}, "Si_O_Si_bridges": 43, "oxygens_on_one_Si": 10, "O_O_bonds": 0}, "structure_from_the_learned_potentials": {"cell_angstrom": [10.5, 10.5, 29.0], "elements": "O O O Si O O Si Si O O O O O O Si O O Si Si O O O Si O O Si Si Si Si O O O Si Si O O O O O O O O O Si O Si O O O O O O Si Si Si O Si O Si O Si O O Si O Si Si O O O O O O O Hf Hf O O O Hf O O O Hf O Hf Hf O O O O Hf O Hf O O Hf O Hf O Hf O O Hf O Hf O O O O O O Hf O O O O Hf Hf Hf O O O O O Hf O Hf O O O Hf Hf Hf O O Hf O Hf O O O O O O O Gd O Tm O Gd Gd Gd O O O O O Tm Tm Tm O O O", "tags": "01010100010011000111100111110000001010000111001100110011100000001111001121211112211112222111111121111222212212222111221122211112121121122122112111111111111111111111", "positions_angstrom": [[1.491, 1.993, 8.692], [2.181, 4.147, 10.13], [9.067, 2.102, 5.186], [4.42, 7.116, 13.945], [9.126, 8.83, 7.344], [1.344, 6.246, 11.452], [10.117, 4.784, 8.068], [3.852, 3.66, 6.355], [1.049, 8.034, 7.41], [3.741, 7.135, 12.452], [8.272, 7.332, 5.343], [5.706, 0.946, 7.913], [7.319, 1.895, 9.89], [0.254, 10.147, 8.919], [5.2, 6.271, 6.969], [8.322, 10.027, 5.148], [3.523, 3.583, 7.915], [0.604, 1.044, 9.63], [0.919, 4.828, 10.83], [0.197, 4.114, 12.105], [7.533, 7.488, 10.178], [2.605, 4.09, 5.442], [10.39, 8.672, 8.346], [1.439, 0.647, 11.011], [8.859, 5.988, 11.71], [8.496, 2.014, 11.04], [6.686, 8.867, 10.291], [9.178, 4.566, 12.48], [1.323, 4.971, 5.817], [8.034, 4.657, 5.54], [4.728, 7.453, 5.964], [4.507, 6.543, 8.417], [7.152, 0.854, 8.664], [3.943, 8.838, 6.259], [2.733, 7.889, 10.14], [4.949, 4.838, 6.265], [10.246, 4.878, 9.661], [9.481, 3.463, 7.364], [6.614, 1.457, 5.467], [8.233, 0.871, 7.445], [0.058, 4.29, 5.078], [7.349, 9.873, 9.235], [2.381, 2.392, 12.756], [3.962, 7.941, 9.09], [1.112, 4.947, 7.445], [1.286, 8.006, 5.798], [9.843, 1.932, 10.083], [3.553, 2.025, 10.263], [4.82, 10.1, 5.833], [6.773, 6.34, 7.23], [8.233, 3.44, 11.809], [10.079, 7.759, 9.677], [9.26, 3.594, 5.746], [5.319, 1.043, 6.322], [2.743, 2.948, 9.191], [1.592, 8.56, 12.65], [2.892, 1.38, 11.642], [9.29, 6.03, 7.428], [9.034, 8.709, 5.719], [0.013, 8.662, 5.07], [8.076, 6.075, 6.347], [2.578, 8.879, 5.409], [1.52, 6.485, 5.32], [8.101, 0.973, 5.822], [6.769, 9.461, 11.749], [2.342, 7.503, 11.687], [8.996, 7.39, 10.849], [9.191, 8.347, 12.139], [3.565, 8.89, 7.838], [4.25, 2.17, 5.926], [5.155, 8.599, 9.914], [8.707, 0.902, 12.148], [6.924, 5.303, 23.224], [0.112, 5.075, 21.329], [4.212, 5.54, 23.324], [4.797, 8.781, 19.65], [3.838, 3.444, 18.034], [2.908, 1.282, 19.003], [1.659, 3.565, 16.304], [4.329, 1.637, 23.363], [8.236, 0.188, 23.366], [6.0, 7.394, 13.701], [8.348, 3.808, 20.375], [9.465, 8.958, 19.69], [3.856, 5.942, 14.84], [6.994, 7.23, 22.538], [1.43, 3.496, 21.755], [5.29, 7.253, 23.757], [0.01, 3.42, 23.343], [5.901, 10.452, 19.905], [5.467, 6.865, 19.474], [1.817, 3.088, 18.338], [2.81, 0.104, 16.204], [1.744, 10.472, 18.091], [8.449, 1.081, 20.952], [7.812, 7.144, 16.025], [9.586, 9.01, 23.159], [4.077, 2.919, 15.19], [1.726, 7.206, 18.545], [8.32, 7.451, 18.864], [9.194, 2.28, 19.406], [8.052, 7.988, 23.93], [8.339, 6.113, 21.393], [9.202, 5.04, 22.918], [5.719, 1.887, 21.93], [4.176, 5.156, 19.405], [2.743, 2.046, 22.282], [4.922, 5.327, 21.509], [0.745, 9.938, 19.839], [2.358, 4.952, 22.761], [3.007, 10.429, 23.523], [8.511, 8.944, 21.449], [6.414, 3.808, 21.776], [9.944, 8.26, 14.825], [3.415, 9.488, 21.184], [2.447, 3.962, 20.088], [10.285, 6.7, 23.404], [4.202, 8.867, 22.993], [6.666, 6.66, 17.708], [4.795, 9.823, 16.301], [4.659, 3.587, 23.838], [5.52, 10.448, 23.484], [8.047, 3.227, 22.822], [3.829, 0.266, 12.296], [8.036, 5.11, 17.908], [9.229, 5.558, 19.522], [0.438, 1.538, 18.105], [9.413, 1.732, 22.7], [5.243, 5.388, 17.322], [0.234, 0.282, 23.311], [10.458, 6.369, 17.487], [3.726, 4.48, 16.218], [6.856, 0.047, 21.858], [9.52, 7.992, 16.748], [10.381, 3.944, 18.708], [2.905, 7.28, 23.219], [1.716, 0.15, 21.79], [9.037, 9.705, 17.802], [1.322, 6.758, 22.012], [5.827, 8.701, 21.59], [0.358, 1.835, 21.119], [1.02, 8.692, 17.079], [0.864, 8.726, 22.126], [2.685, 5.676, 17.848], [5.514, 0.945, 17.062], [5.674, 3.792, 19.871], [7.714, 0.861, 16.513], [0.863, 0.295, 14.315], [2.256, 1.98, 14.791], [8.816, 2.502, 15.912], [10.394, 10.157, 12.52], [5.261, 1.886, 18.936], [9.509, 4.359, 16.333], [2.691, 6.69, 20.29], [3.112, 8.842, 18.491], [3.907, 8.574, 14.659], [5.666, 8.598, 17.611], [0.125, 7.273, 19.948], [5.371, 9.688, 13.128], [8.208, 7.185, 13.822], [1.659, 9.012, 14.893], [8.967, 5.056, 14.032], [7.617, 1.851, 18.426], [6.253, 10.154, 14.984]]}, "structure_after_r2SCAN": {"cell_angstrom": [10.5, 10.5, 29.0], "elements": "O O O Si O O Si Si O O O O O O Si O O Si Si O O O Si O O Si Si Si Si O O O Si Si O O O O O O O O O Si O Si O O O O O O Si Si Si O Si O Si O Si O O Si O Si Si O O O O O O O Hf Hf O O O Hf O O O Hf O Hf Hf O O O O Hf O Hf O O Hf O Hf O Hf O O Hf O Hf O O O O O O Hf O O O O Hf Hf Hf O O O O O Hf O Hf O O O Hf Hf Hf O O Hf O Hf O O O O O O O Gd O Tm O Gd Gd Gd O O O O O Tm Tm Tm O O O", "tags": "01010100010011000111100111110000001010000111001100110011100000001111001121211112211112222111111121111222212212222111221122211112121121122122112111111111111111111111", "positions_angstrom": [[1.491, 1.993, 8.692], [2.218, 4.085, 10.138], [9.067, 2.102, 5.186], [4.409, 6.739, 13.793], [9.126, 8.83, 7.344], [1.361, 6.156, 11.435], [10.117, 4.784, 8.068], [3.852, 3.66, 6.355], [1.049, 8.034, 7.41], [3.798, 7.077, 12.282], [8.272, 7.332, 5.343], [5.706, 0.946, 7.913], [7.298, 1.892, 9.879], [0.231, 10.145, 8.899], [5.2, 6.271, 6.969], [8.322, 10.027, 5.148], [3.523, 3.583, 7.915], [0.601, 1.031, 9.605], [0.937, 4.741, 10.816], [0.18, 4.021, 12.058], [7.557, 7.434, 10.074], [2.605, 4.09, 5.442], [10.39, 8.672, 8.346], [1.478, 0.576, 10.933], [8.858, 5.92, 11.644], [8.457, 1.962, 11.043], [6.706, 8.803, 10.258], [9.164, 4.494, 12.409], [1.323, 4.971, 5.817], [8.034, 4.657, 5.54], [4.728, 7.453, 5.964], [4.507, 6.543, 8.417], [7.152, 0.854, 8.664], [3.943, 8.838, 6.259], [2.689, 7.853, 10.063], [4.949, 4.838, 6.265], [10.266, 4.832, 9.655], [9.481, 3.463, 7.364], [6.614, 1.457, 5.467], [8.233, 0.871, 7.445], [0.058, 4.29, 5.078], [7.335, 9.872, 9.249], [2.312, 2.331, 12.66], [3.957, 7.932, 9.075], [1.112, 4.947, 7.445], [1.286, 8.006, 5.798], [9.832, 1.866, 10.118], [3.598, 1.946, 10.222], [4.82, 10.1, 5.833], [6.773, 6.34, 7.23], [8.19, 3.401, 11.757], [10.105, 7.726, 9.653], [9.26, 3.594, 5.746], [5.319, 1.043, 6.322], [2.777, 2.906, 9.182], [1.626, 8.482, 12.553], [2.891, 1.315, 11.583], [9.29, 6.03, 7.428], [9.034, 8.709, 5.719], [0.013, 8.662, 5.07], [8.076, 6.075, 6.347], [2.578, 8.879, 5.409], [1.52, 6.485, 5.32], [8.101, 0.973, 5.822], [6.794, 9.291, 11.76], [2.346, 7.42, 11.594], [9.002, 7.33, 10.796], [9.199, 8.275, 12.086], [3.565, 8.89, 7.838], [4.25, 2.17, 5.926], [5.142, 8.572, 9.943], [8.632, 0.852, 12.152], [7.064, 4.906, 22.968], [0.259, 4.68, 21.086], [4.352, 5.143, 23.068], [4.958, 8.378, 19.422], [3.986, 3.135, 17.824], [3.054, 0.934, 18.773], [1.831, 3.204, 16.116], [4.468, 1.24, 23.108], [8.376, -0.209, 23.11], [5.988, 6.97, 13.575], [8.531, 3.402, 20.122], [9.661, 8.57, 19.494], [3.727, 5.487, 14.478], [7.133, 6.833, 22.282], [1.57, 3.099, 21.499], [5.43, 6.856, 23.501], [0.15, 3.023, 23.088], [6.032, 10.052, 19.687], [5.606, 6.442, 19.232], [1.973, 2.704, 18.109], [2.925, -0.26, 16.025], [1.891, 10.117, 17.888], [8.596, 0.675, 20.695], [7.882, 6.937, 15.9], [9.726, 8.613, 22.904], [4.276, 2.566, 15.013], [1.906, 6.845, 18.317], [8.54, 7.074, 18.639], [9.349, 1.872, 19.152], [8.192, 7.591, 23.675], [8.479, 5.716, 21.137], [9.342, 4.643, 22.662], [5.859, 1.49, 21.675], [4.304, 4.779, 19.202], [2.882, 1.65, 22.026], [5.062, 4.93, 21.254], [0.928, 9.576, 19.639], [2.498, 4.556, 22.505], [3.146, 10.032, 23.268], [8.651, 8.547, 21.193], [6.554, 3.412, 21.52], [10.009, 8.012, 14.735], [3.556, 9.102, 20.936], [2.58, 3.607, 19.847], [10.425, 6.303, 23.148], [4.341, 8.47, 22.738], [6.825, 6.268, 17.52], [4.883, 9.38, 16.168], [4.799, 3.19, 23.583], [5.66, 10.051, 23.228], [8.187, 2.83, 22.566], [3.753, 0.201, 12.359], [8.222, 4.751, 17.681], [9.421, 5.164, 19.294], [0.588, 1.157, 17.876], [9.553, 1.335, 22.445], [5.475, 5.044, 16.89], [0.374, -0.115, 23.055], [10.662, 5.999, 17.307], [3.901, 4.144, 15.986], [6.996, -0.35, 21.602], [9.643, 7.611, 16.632], [10.552, 3.55, 18.482], [3.045, 6.883, 22.964], [1.855, -0.246, 21.534], [9.205, 9.349, 17.647], [1.462, 6.36, 21.756], [5.966, 8.304, 21.335], [0.495, 1.454, 20.874], [1.127, 8.341, 16.954], [1.004, 8.329, 21.871], [2.94, 5.396, 17.594], [5.641, 0.513, 16.844], [5.86, 3.456, 19.617], [7.852, 0.436, 16.243], [0.879, 0.08, 14.27], [2.452, 1.629, 14.631], [8.969, 2.104, 15.644], [10.386, 10.12, 12.434], [5.415, 1.513, 18.711], [9.692, 3.966, 16.091], [2.867, 6.318, 20.055], [3.3, 8.494, 18.23], [3.904, 8.129, 14.627], [5.847, 8.219, 17.462], [0.318, 6.887, 19.75], [5.194, 9.31, 12.947], [8.175, 7.06, 13.744], [1.666, 8.741, 14.764], [8.963, 4.932, 13.962], [7.768, 1.456, 18.174], [6.25, 9.657, 14.761]]}, "notes_on_the_results": {"known_limit": "Where our DFT code holds a lanthanide's 4f shell in the core, it uses pslibrary's PAW files with an added f projector. That projector was set by agreement with VASP, so a repeat in VASP isn't wholly independent. "}, "run_times": ["melt and quench of 2 cells with the learned potential PET-MAD, 64 runs (164 atoms): 3,252 to 5,712 s each on 4 vCPUs (AMD EPYC, Intel Xeon).", "r²SCAN relaxation in VASP, 128 runs (164 atoms): 1,380 to 11,804 s each on 16 vCPUs (AMD EPYC, Intel Xeon).", "HSE06 single point in VASP, 4 runs (164 atoms): 1,364 to 2,276 s each on 16 vCPUs (AMD EPYC)."]}